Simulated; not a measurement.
{"formula": "CoCO3", "space_group": "R-3c", "property": "the elastic constants, and the bulk, shear and Young's moduli", "method": {"name": "small strains, starting from the crystal as relaxed in vdW-DF2", "program": "VASP 6.6.1", "run_in": "vdW-DF2", "as_run": ["VASP strained the relaxed crystal, in vdW-DF2."], "by_quantity": ["bulk modulus: vdW-DF2, Hill's mean"], "in_general": "The cell is strained slightly along each independent direction, its atoms are relaxed, and the elastic constants are read from the stresses, in the ground state's own method and magnetic order. The moduli are Hill's means for a dense polycrystal at 0 K. They say how a perfect crystal gives at first, and nothing of when it yields or breaks. Our DFT code, VASP or ABINIT gives the forces and stresses, and our own scripts fit the constants to them. Outside our DFT code they also relax the atoms, and they correct VASP's stress for its cutoff."}, "notes": ["VASP strained the relaxed crystal, in vdW-DF2."], "structure": {"cell": {"a": 4.766, "c": 15.273}, "sites": [["Co", "6b", 0, 0, 0], ["C", "6a", 0, 0, 0.25], ["O", "18e", 0.2735, 0, 0.25]], "relaxed_in": "vdW-DF2", "starting_structure": "a measured one from the Crystallography Open Database"}, "values": {"bulk_modulus_in_GPa": 111, "shear_modulus_in_GPa": 48, "Young's_modulus_in_GPa": 125}, "notes_on_the_results": {"notes": ["Elastic constants in GPa (atoms relaxed under strains of about 1%, x along a and y in the plane of a and b): C₁₁ = 211, C₁₂ = 102, C₁₃ = 67.5, C₃₃ = 137, C₄₄ = 41.8, C₁₄ = 8.8.", "A polycrystal, by Hill's mean: bulk modulus 111 GPa, shear modulus 47.8 GPa, Young's modulus 125 GPa, Poisson's ratio 0.31."]}, "run_times": {"this_calculation": ["The learned potential PET-OMat, finite-difference Hessian to precondition DFT's relaxation, 5 runs (10 atoms): 8 to 11 s each on 4 vCPUs (Intel Xeon), summing to 48 s.", "VASP, vdW-DF2 relaxation in a fixed cell for the elastic constants, 5 runs (10 atoms, 675 k-points, spin-polarised): from 3.2 min (2 steps) to 20 min (4 steps) on 16 vCPUs (AMD EPYC), summing to 60 min.", "Together these used 16 vCPU-hours."]}}